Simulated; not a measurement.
{"formula": "C12H18N6O", "space_group": "C2/c", "property": "refractive index and optical absorption", "method": {"name": "r²SCAN+rVV10 by independent particles, moved to HSE06's gap, without excitons, local fields, phonons or spin–orbit coupling", "program": "dft", "known_error": "In our tests on three crystals of molecules or rare-gas atoms the refractive index was 6 to 9% too high, partly because their relaxed cells are denser than the measured ones."}, "notes": ["Local fields, which are strong in a molecule or a molecular ion, would lower the index most along its bonds, and can halve the birefringence, though they hardly changed a carbonate's.", "The onsets rest on HSE06's gap, which is too narrow in such crystals, and leave out excitons, which lower a real edge and so take back much of that error, or reverse it. In our two tests, that gap lay 0.3 and 0.4 eV above the measured edge of absorption.", "Coordinates of k are in the reciprocal axes of the conventional cell.", "The remaining notes are on the crystal's structure and ground state.", "In a crystal of molecules, the gap in r²SCAN+rVV10 was typically 35 to 45% narrower than by G₀W₀ in our tests."], "values": {"refractive_index_at_long_wavelengths": 1.76, "electronic_permittivity": 3.1, "refractive_index_at_589_nm": 1.82, "refractive_index_at_589_nm_by_polarisation": {"nearly perpendicular to the ab plane": 1.53, "along b": 1.83, "at 10° from a": 2.06}, "birefringence_at_long_wavelengths": 0.432, "birefringence_at_589_nm": 0.525, "abbe_number": 17, "onset_of_direct_absorption_at_1_per_μm_eV": 4.0, "onset_above_band_gap_eV": 0.05, "onset_of_direct_absorption_at_10_per_μm_eV": 4.11, "direct_absorption_at_589_nm_per_μm": 0, "efficiency_of_an_ideal_solar_cell_0.5_μm_thick_by_direct_absorption_percent": 0.0}, "structure": {"cell": {"a": 9.245, "b": 12.004, "c": 11.596, "beta": 96.54}, "sites": [["C", "8f", 0.0298, 0.1361, 0.0946], ["C", "8f", 0.1201, 0.1246, 0.3837], ["C", "8f", 0.1541, 0.3422, 0.6482], ["C", "8f", 0.1882, 0.3263, 0.3537], ["C", "8f", 0.1757, 0.4551, 0.6376], ["C", "8f", 0.2438, 0.224, 0.0596], ["H", "8f", 0.0628, 0.0782, 0.8012], ["H", "8f", 0.0615, 0.2923, 0.6641], ["H", "8f", 0.0844, 0.0558, 0.085], ["H", "8f", 0.0979, 0.4782, 0.1405], ["H", "8f", 0.1193, 0.341, 0.2724], ["H", "8f", 0.1332, 0.3561, 0.4257], ["H", "8f", 0.1892, 0.2269, 0.8751], ["H", "8f", 0.2136, 0.3617, 0.939], ["H", "8f", 0.2077, 0.1322, 0.6495], ["O", "4e", 0, 0.8723, 0.25], ["N", "8f", 0.0943, 0.229, 0.085], ["N", "8f", 0.1842, 0.0249, 0.3816], ["N", "8f", 0.2163, 0.2074, 0.3656]], "relaxed_in": "r²SCAN+rVV10", "starting_structure": "a measured one from the Crystallography Open Database"}, "ground_state": {"method": "r²SCAN+rVV10", "program": "dft", "energy_above_hull_meV_per_atom": 199, "magnetic_order": "none"}, "notes_on_the_results": {"notes": ["Every transition is moved up by 0.82 eV, which makes the least direct gap 4.00 eV, as in HSE06. The band gap in HSE06 is 3.94 eV, and without phonons nothing is absorbed between the two.", "The transition across r²SCAN+rVV10's least direct gap, at the zone-boundary point k = (0.5, 0.5, −0.5), is weak: its Kane energy 2|p|²/m is 0.18 eV, as a mean over polarisations. The first transition at that point whose mean Kane energy is 1 eV or more lies 0.22 eV higher.", "Some polarisation reaches 1 per μm at 4.00 eV, and at 4.19 eV all of them do, a spread of 0.19 eV. The first polarisation lies along b and the last nearly perpendicular to the ab plane, 90° apart.", "Up to 11 eV, the mean ε₂, smoothed by 0.1 eV, has 5 peaks, of which the lowest in energy and the most prominent are 5.7 at 4.3 eV, 2.3 at 6.7 eV, 2.2 at 8.1 eV and 2.1 at 8.9 eV.", "The remaining notes are on the crystal's structure and ground state.", "Its volume ends 6% smaller than in the measured structure from which it began. The calculation leaves out thermal and zero-point expansion."]}, "run_times": {"this_property": ["HSE06 single point with band energies (74 atoms, 8 k-points, bands at 5 k-points): 28 s on 16 vCPUs (AMD EPYC).", "r²SCAN+rVV10 single point with independent-particle optics (74 atoms, 30 k-points, 267 bands, k·p interpolation between the k-points): 32 s on 16 vCPUs (AMD EPYC).", "r²SCAN+rVV10 single point with independent-particle optics (74 atoms, 30 k-points, 1 k-point for the optics, 100 empty bands): 25 s on 16 vCPUs (AMD EPYC).", "Together these used 23 vCPU-minutes."]}}